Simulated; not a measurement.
{"formula": "Sr2YZrO6", "space_group": "P2_1/c", "property": "relaxed structure and formation energy", "method": {"name": "r²SCAN", "program": "dft", "known_error": "On oxides and halides in our tests, it missed measured formation enthalpies by 0.07 eV per atom and volumes by 1% on average. Its competing phases and elements may have used any of our builds. Put on one zero, their energies agreed within 0.13 meV per atom in nine of ten, but about one magnetic run in fifty ended in another state."}, "notes": ["A learned potential took the relaxation's first steps, and DFT finished it. No distortion of lower symmetry was looked for, except any that an order of spins or orbitals brings, so the crystal may be unstable against one.", "The hull is built from a list of measured and predicted phases of these elements, in the same method. Most of those were relaxed by a learned potential and then loosely by DFT, which in a few left the potential's cell as it was.", "In our tests the cohesive energies of 22 transition metals missed by 0.4 eV per atom on average, and a compound carries its elements' errors in proportion.", "The states at the Fermi level are averaged over about 0.1 eV.", "A label such as O1 counts that element's sites, in the structure's order.", "Our list of phases has no other structure of this formula, so none was compared.", "r²SCAN can give a metal moments that are too large, or that the real one lacks, and can choose the wrong order."], "caution": "Some of these results are doubtful; see the notes after them.", "values": {"formation_energy_eV_per_atom": -3.272, "energy_above_hull_meV_per_atom": 108, "cohesive_energy_eV_per_atom": 6.32, "band_gap_eV": 0.0, "states_at_fermi_level_per_eV_per_atom": 0.66, "unenhanced_sommerfeld_coefficient_mJ_per_K2_per_mol_of_atoms": 1.54, "density_g_per_cm3": 5.06, "volume_Å3_per_atom": 14.8, "magnetic_order": "ferromagnetic", "kind_of_order_is_decided_in_this_method": true, "net_moment_μB_per_formula_unit": 1.0, "dimensions_of_bonding": 3, "is_polar": false, "nearest_neighbours_Å": {"Zr–O": 2.1, "Y–O": 2.24, "Sr–O": 2.51}, "neighbours": {"Sr": "8 O at 2.51 to 3.03 Å [2 more O at 3.45 to 3.54 Å]", "Y": "6 O (2 at 2.24 and 4 at 2.25 Å) [YO₆ octahedron]", "Zr": "6 O at 2.10 Å [ZrO₆ octahedron]", "O1": "1 Zr at 2.10 Å, 1 Y at 2.25 Å and 2 Sr at 2.51 and 2.62 Å", "O2": "1 Zr at 2.10 Å, 1 Y at 2.24 Å and 3 Sr (1 at 2.53, 1 at 2.79 and 1 at 2.98 Å)", "O3": "1 Zr at 2.10 Å, 1 Y at 2.25 Å and 3 Sr (1 at 2.54, 1 at 2.75 and 1 at 3.03 Å)"}, "shortest_distances_of_other_pairs_Å": {"Sr–Y": 3.44, "Sr–Zr": 3.46}, "lowest_mixture_of_other_formulas": [{"formula": "SrZrO3", "space_group": "Pnma", "share_of_atoms": 0.5, "formation_energy_eV_per_atom": -3.592, "structure_is_from": "the Materials Project"}, {"formula": "SrY2O4", "space_group": "Pnma", "share_of_atoms": 0.35, "formation_energy_eV_per_atom": -3.626, "structure_is_from": "the Materials Project"}, {"formula": "SrO2", "space_group": "C2/c", "share_of_atoms": 0.15, "formation_energy_eV_per_atom": -2.097, "structure_is_from": "OQMD"}], "energy_above_that_mixture_meV_per_atom": 108}, "structure": {"cell": {"a": 5.877, "b": 6.015, "c": 10.232, "beta": 125.09}, "sites": [["Sr", "4e", 0.2622, 0.0441, 0.7482], ["Y", "2a", 0, 0, 0], ["Zr", "2d", 0.5, 0, 0.5], ["O", "4e", 0.1642, 0.0343, 0.2593], ["O", "4e", 0.2645, 0.7012, 0.0482], ["O", "4e", 0.3548, 0.2195, 0.0534]], "relaxed_in": "r²SCAN", "before_relaxation": {"source": "a calculated one from the Alexandria database", "space_group": "P2_1/c", "cell": {"a": 5.934, "b": 6.076, "c": 10.325, "beta": 125.07}, "sites": [["Sr", "4e", 0.2619, 0.0443, 0.7486], ["Y", "2a", 0, 0, 0], ["Zr", "2d", 0.5, 0, 0.5], ["O", "4e", 0.1624, 0.0359, 0.2589], ["O", "4e", 0.2647, 0.7009, 0.0491], ["O", "4e", 0.3558, 0.2181, 0.0543]]}}, "notes_on_the_results": {"notes": ["Through its 8 O, Sr shares faces with 1 Y and 1 Zr, edges with 4 Sr, 2 Y and 2 Zr, and corners with 6 Sr, 1 Y and 1 Zr. Through its 6 O, Y shares faces with 2 Sr, edges with 4 Sr, and corners with 2 Sr and 6 Zr. Through its 6 O, Zr shares faces with 2 Sr, edges with 4 Sr, and corners with 2 Sr and 6 Y.", "The formation energy is relative to fcc Sr (ferromagnetic in r²SCAN, unlike the real metal; the moments lower that metal by about 8 meV per Sr atom), hcp Y (ferromagnetic in r²SCAN, unlike the real metal; the moments lower that metal by about 40 meV per Y atom), ω-Zr (lower in r²SCAN than its usual form) and O₂ molecules.", "The SrO₂ in the mixture lies 9 meV per atom below a measured form, which is in space group I4/mmm (COD 1010114).", "The crystal's carriers and moments are those of holes in its anions' p bands. A functional without exact exchange spreads such holes too far, and so can a hybrid on the same symmetric structure. A real crystal would probably trap them, on single anions or in bonds between two, and not be a magnetic metal."]}, "run_times": {"relaxation_and_ground_state": ["The learned potential PET-MAD, first guess at the structure, which DFT may not use (20 atoms): 10 s on 4 vCPUs (Intel Xeon).", "r²SCAN single point (20 atoms, 36 k-points, spin-polarised): 17 s on 4 vCPUs (AMD EPYC).", "r²SCAN single point, 20 runs: from 8 s (20 atoms, 96 k-points, light settings) to 46 s (20 atoms, 294 k-points, spin-polarised) on 16 vCPUs (AMD EPYC), summing to 8.6 min.", "r²SCAN relaxation (20 atoms, 140 k-points, spin-polarised, 4 steps): 22 s on 16 vCPUs (AMD EPYC).", "r²SCAN single point with band energies, 2 runs (20 atoms, 294 k-points, spin-polarised): 33 s (bands at 15 k-points) and 38 s (bands at 224 k-points) on 16 vCPUs (AMD EPYC).", "Together these used 2.7 vCPU-hours."]}}